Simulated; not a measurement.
{"property": "migration barrier of a dopant or an impurity", "host": "W", "host_structure": "bcc", "guest": "Ag", "defect": "Ag on a site of W, paired with a vacancy of W", "definition": "The highest point of the lowest path that was found on which the guest can travel without end in at least one direction, counted from the defect's lowest form (a form is a relaxed local minimum). As for diffusion in equilibrium, the path needn't pass through that form, though a guest that starts there has to get out of it first. Only paths on which the vacancy stays within 4.5 Å of the guest's site count, so the path has any way that the vacancy needs round the guest as well as their exchange. It leaves out the energy to form the vacancy.", "method": "Plane-wave PAW DFT in our DFT code, on the host's r²SCAN lattice, with the supercell fixed and all atoms free. Forms were relaxed from many starts and joined by climbing-image elastic bands, in r²SCAN at 420 eV, in 128 sites with 2×2×2 k-points. In all it took 11 relaxations and 12 bands in r²SCAN. r²SCAN's barrier is from single points on the deciding structures, at 520 eV with 4×4×4 k-points. It has no spin polarisation. There is no zero-point, thermal, spin–orbit or added dispersion term.", "known_errors": "r²SCAN missed 10 measured activation energies of solutes in Cu and Al by 0.23 eV on average (at worst 0.56 too low). No other host was checked. The search can miss a lower form or path. A second one, with other random starts and twice the effort, moved 3 of 97 barriers by over 0.1 eV. VASP, on the same structures, came within 0.02 eV of 18 r²SCAN barriers of closed-shell defects in hosts with a gap, on average, and 0.11 at worst.", "migration_barrier_eV": {"r2SCAN": 1.96}, "r2SCAN_barrier_is_for_travel": "in all three dimensions", "highest_hop_in_which_the_guest_moves": {"top_over_the_lowest_form_eV": {"r2SCAN": 0.7}, "top_over_its_own_lower_end_in_r2SCAN_as_relaxed_eV": 0.67}, "diffusion_by_thermal_vacancies": {"about": "The activation energy is the formation energy, less the binding (positive if they attract), plus the migration barrier, all in r²SCAN.", "r2SCAN_vacancy_formation_eV": 3.67, "r2SCAN_binding_of_the_lowest_pair_eV": 0.62, "r2SCAN_activation_energy_eV": 5.01}, "directions": {"about": "These are r²SCAN's as relaxed, and those by extent count from form A. Directions and planes are in the conventional cell, and stand for their equivalents, which together may span more dimensions than one path does. All but the lowest had a lighter search, and so are upper bounds.", "r2SCAN_barriers_by_extent_of_travel_eV": {"in all three dimensions": 1.76}}, "path": {"about": "Structures and energies here are r²SCAN's as relaxed, before the final single points, and energies count from form A. A letter stands for all of a form's copies by symmetry, and a hop may be taken either way. Up to five of the lowest forms are listed, with those on the path. Other atoms than those named may lie well off their sites.", "forms": {"A": {"r2SCAN_energy_eV": 0.0, "is": "Ag on a site of W, with a site of W empty 2.7 Å from its own. Nearest to the guest are 10 W at 2.72 to 3.02 Å and 3 W at 3.31 Å."}, "B": {"r2SCAN_energy_eV": 0.68, "is": "Ag on a site of W, with a site of W empty 4.5 Å from its own. Nearest to the guest are 8 W at 2.79 to 2.80 Å and 6 W at 3.12 to 3.15 Å."}, "C": {"r2SCAN_energy_eV": 0.77, "is": "Ag on a site of W, with a site of W empty 3.2 Å from its own. Nearest to the guest are 8 W at 2.76 to 2.82 Å and 5 W at 3.13 to 3.21 Å."}}, "hops": [{"hop": 1, "between": ["A", "B"], "largest_moves": "W by 2.7 Å", "r2SCAN_energies_along_it_eV": [0.0, 0.6, 1.54, 1.76, 1.76, 1.65, 1.01, 0.68], "is_the_highest": true}, {"hop": 2, "between": ["A", "A"], "largest_moves": "Ag by 2.2 Å", "r2SCAN_energies_along_it_eV": [0.0, 0.23, 0.67, 0.59, 0.22, 0.0]}], "a_sequence_of_hops_that_repeats": [1, 1, 2], "at_the_highest_saddle": "Nearest to the guest are 3 W at 2.70 to 2.71 Å and 8 W at 2.91 to 3.17 Å."}, "r2SCAN_as_relaxed_by_sites_in_the_supercell_eV": {"128": 1.76}, "structures": {"about": "The cells are the host's r²SCAN ones. The atoms are those within 4.5 Å of the guest, in Å from it, as r²SCAN relaxed them. The saddle needn't lie beside the lowest form.", "space_group": "Im-3m (229)", "conventional_cell_ang": [[3.169, 0.0, 0.0], [0.0, 3.169, 0.0], [0.0, 0.0, 3.169]], "supercell_ang": [[0.0, 12.676, 0.0], [12.676, 0.0, 0.0], [0.0, 0.0, -12.676]], "lowest_form": ["Ag 0.00 0.00 0.00", "W 1.46 1.46 1.78", "W -1.78 1.46 -1.46", "W 1.46 -1.78 -1.46", "W -1.74 1.43 1.74", "W 1.43 -1.74 1.74", "W -1.74 -1.74 -1.43", "W 2.97 -0.14 0.14", "W -0.14 2.97 0.14", "W -0.14 -0.14 -2.97", "W -1.74 -1.74 1.74", "W -0.16 -0.16 3.31", "W -3.31 -0.16 0.16", "W -0.16 -3.31 0.16", "W 2.99 2.99 0.16", "W -0.16 2.99 -2.99", "W 2.99 -0.16 -2.99", "W -0.16 3.01 3.34", "W 3.01 -0.16 3.34", "W -3.34 3.01 0.16", "W -3.34 -0.16 -3.01", "W 3.01 -3.34 0.16", "W -0.16 -3.34 -3.01"], "highest_saddle": ["Ag 0.00 0.00 0.00", "W 1.34 1.34 1.92", "W -1.88 1.36 -1.40", "W 1.36 -1.88 -1.40", "W -1.85 1.33 1.81", "W 1.33 -1.85 1.81", "W -1.82 -1.82 -1.36", "W -0.28 2.92 0.24", "W 2.92 -0.28 0.24", "W -0.24 -0.24 -2.93", "W -1.83 -1.83 1.80", "W 2.22 2.22 -0.47", "W -0.26 -0.26 3.38", "W -3.40 -0.25 0.22", "W -0.25 -3.40 0.22", "W -0.22 2.90 -2.90", "W 2.90 -0.22 -2.90", "W 2.92 -0.26 3.40", "W -0.26 2.92 3.40"]}, "warnings_in_any_run_including_those_set_aside": {"cutoff_below_recommended": "The cutoff of 420 eV is below the recommended 500 eV."}, "run_times": ["a stretch of the search, which is many r²SCAN relaxations and elastic bands, in our DFT code, 3 runs (127 atoms): 1,329 to 6,187 s each on 32 vCPUs (AMD EPYC).", "r²SCAN single point, at the higher cutoff and on the finer mesh, in our DFT code, 3 runs (127 atoms): 303 to 340 s each on 16 vCPUs (AMD EPYC).", "r²SCAN single point, at the higher cutoff and on the finer mesh, in our DFT code, 3 runs (127 atoms): 555 to 651 s each on 32 vCPUs (AMD EPYC).", "r²SCAN relaxation and single point of a cell without the pair, in our DFT code, 3 runs (127 to 128 atoms): 449 to 475 s each on 16 vCPUs (AMD EPYC).", "r²SCAN relaxation and single point of a cell without the pair, in our DFT code, 3 runs (127 to 128 atoms): 569 to 635 s each on 32 vCPUs (AMD EPYC)."]}